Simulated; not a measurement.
{"film": "Ni2Si", "face": "δ-Ni₂Si(100)", "precursor": "Ni(Me-amd)2", "co_reactants": ["SiH2Cl2"], "abbreviations": {"HMe-amd": "N,N'-dimethylacetamidine, C4H10N2", "Me-amd": "N,N'-dimethylacetamidinate, C4H9N2"}, "about": "A calculated cycle of thermal atomic layer deposition (ALD), in growth on one face of the film itself, so it says nothing of nucleation on another material. Its values are calculated, and use a measurement only where they say so. The precursor and the process may never have been tried, and volatility wasn't calculated. * marks an adsorbed species, (g) a gas and (s) a solid. Formulas show which atoms are joined, and no multiple bonds.", "caveat": "In rev-vdW-DF2's tests of this slab with Cl, CO and an adatom, a finer k-mesh than the energies' moved an energy of adsorption by up to 0.007 eV (0.5%), a wider cell (where the site was the same) by 0.009 eV (0.7%), and more held layers by 0.07 eV (5.0%), where the percentages are of those energies' mean size. The film is taken to be this form of the crystal, though it may grow in another, or be amorphous.", "series": ["Thermal ALD on δ-Ni₂Si(100) with SiH2Cl2, in which the metal's precursor changes", "Thermal ALD on δ-Ni₂Si(100) from Ni(Me-amd)2, in which the co-reactant changes", "Thermal ALD from Ni(Me-amd)2 and SiH2Cl2, in which the film or its face changes"], "conditions": "Ni(Me-amd)2 at 10 Pa for 2 s, then SiH2Cl2 at 100 Pa for 10 s, each followed by 5 s in vacuum.", "method": {"slab": "The slab was cut from the crystal at rev-vdW-DF2's lattice (a = 5.016, b = 3.715, c = 7.040 Å), and is 6.9 Å thick, with its lowest 44% of atoms held and Ni outermost. In rev-vdW-DF2 it had the lowest surface energy, by only 1 to 3%, of 57 endings of 9 low-index faces that aren't polar, each in its smallest cell, at chemical potentials midway between those of the film's equilibria with its two neighbouring solids.", "dft": "Plane-wave PAW DFT in our DFT code. Each adsorbed fragment and each step was calculated alone on a slab about 11 to 14 Å wide. Learned potentials proposed poses and paths, and rev-vdW-DF2 gave the structures and the adsorbates' harmonic vibrations. r²SCAN+rVV10, optB88-vdW and RPBE are single points on those. optB88-vdW is close kin to rev-vdW-DF2, so their agreement shows little. RPBE has no dispersion, and can leave a molecule unbound on those structures, which acts as a false barrier to its landing, so its kinetics means little for bulky precursors.", "network": "The steps were listed by rule: the loss of each ligand, the scissions of small fragments, chosen transfers of H and of ligands, and the ways to volatile products. A step outside that list may be faster. A metal complex or silane that any of our cycles doses is taken only in the pose in which it lands, even where a step makes it on the face. Some have a form that is lower by 0.2 to about 2 eV, so such a step can be far too slow. A larger ligand breaks down only by the one or two routes that a rough search with the learned potential PET-MAD found easiest, and takes H in one order. That choice matters: for one Ru precursor, adding other cycles' carbon fragments cut the growth 7 to 600 times, and the precursor's own deposition thousands of times.", "rates": "Harmonic transition-state theory, on the adsorbates' own modes less a saddle's lowest, with those under 50 cm⁻¹ raised to that, and ideal gases with their full entropy. There's no tunnelling, and equivalent paths count once. Diffusion and a molecule's landing in its adsorbed state are assumed to have no barrier. An atom joins or leaves a solid, with no barrier, as a bare adatom. On a flat face a lone one usually lies well above the solid, so the last ligand may leave more easily at a real step or island. A metal atom can also do so with one of the face's O, as at a kink, and in a further run with one halogen. Either can give etching, which may or may not be real. Where DFT's layers of a compound film's own elements, or of Al or Zn, gather into islands, atoms also pass straight between those and the solids, which can speed etching as well as growth, though a step's values are a lone adatom's. Other atoms first have to leave theirs.", "simulation": "Our own mean-field rate equations, with 15 sites a nm² and nothing fitted to measurements, ran from the clean face for up to 100 cycles. Residues can go on building up for thousands, so even a growth that isn't marked as still changing may later fall, or stop. By-products never return, one with a metal, Si or B but no C or H leaves no faster than its vapour pressure in that functional allows (where it isn't also a reactant, and the calculated solids and 100 Pa of O2 can make it up; RPBE's is often many powers of ten above the others', and can give false etching), and the face keeps its structure. In a cycle, residues stay on top and block the face, and a solid that their chemical potentials favour is only noted. The precursor was also run by itself, on the steps that all its cycles on this face share, and once more with its metal's carbides, nitrides, oxides and phosphides free to grow and one atomic layer of the film within reach. Any carbon of its own can also become graphite, with no barrier, in a third such run, and in no other. In those three its own O, and its N except on a nitride, are crowded as its other fragments are. No other solid has a surface of its own, so the model can miss the growth of an oxide that ends a real window. The cycles ended sooner only where they repeated exactly, or were very slow to integrate. Any others are marked as still changing if their deposit varied by over 5% plus 0.005 atoms a nm² in the last 30, unless they swing. A swing's mean can depend on the time steps. The metal and each calculated compound of the film's two elements can grow, with no barrier to nucleation or to mixing, though a bare metal atom reaches a compound only through its pure solid, and one atomic layer of the earlier film can react in each cycle, or in the whole of a reactant's run by itself. Many windows rest on that depth. Si or B that nothing takes up stays adsorbed, so its dose limits itself by assumption. Bare foreign adatoms that are under 1e-20 a site name no solid, unless the face also holds islands of them, or bare carbon chains.", "crowding": "A fragment's binding weakens as in DFT's layers of it, or of one with the same two or more atoms other than H, and steeply beyond the densest, which a small cell can make too sharp for a large ligand. Any other, and NH3, is raised by the layer's spreading pressure times its van der Waals footprint, and if it's volatile by at most its binding. Any attraction in DFT's layers is left out, unless single atoms gather into islands. A gas with a calculated vapour pressure counts as volatile above 1e-4 Pa, a sharp switch that can itself start or stop the growth. Only this cycle's own layers lend their curves, so another cycle on this face may crowd the same fragment differently. A molecule that may lie on top of the layer takes almost no room, so one that evaporates slowly can pile up past a layer. A metal complex's saddle is raised as its reactants are, and any other by the mean of its two sides. There are no hydrogen bonds between unlike species, so NH3 and H2O are hindered too much. In 5678 of our rev-vdW-DF2 calculations of a fragment or a saddle in a layer of another, made after this rule was chosen, the mean rise was 0.52 eV, and 0.80 eV by this rule, whose mean error was 0.50 eV (77% of the rises' mean size). 40% of those layers were of O, CO, Cl or F, and 75% on pure metals. A full layer can jam, since a step's products need their whole size in it, which can give a false lack of growth. Growth can be very sensitive to those sizes: making one residue 7% smaller cut one cycle's a hundredfold, and giving fragments that differ only in H their own sizes, in place of one, moved some onsets by over 200 K, in several functionals alike. The model also assumes that H crowds only H, that bare metal atoms crowd only each other, that a co-reactant's own O, N, halogen, Si, B, Al or Zn species crowd only each other (but for O beside a halide or oxide precursor), and that all the rest crowd each other. In DFT's layers those groups do crowd each other. The assumption stands in for a real layer's defects and for reactions on top of it, so the groups' amounts can add up to more than a real face holds. One further run has a single group. Where a layer was calculated in two cells, and its lone fragment binds more strongly in the wider one than in the narrower, that gain is left out, as is any smaller repulsion."}, "checks_against_measurements": ["This model missed our pass mark against published processes (70% of each outcome right, and temperatures within 50 K, better than guessing their median and 75% in order). So did an earlier version, whose cases guided its changes. It ran at its own doses, on flat faces, and is fitted to no case, but wasn't built blind to any. Growth counted, self-limited or not, at any temperature that the paper tried, unless one foreign solid stayed favoured. The figures are rev-vdW-DF2's. Its new cases are too few for a pass. Of 6 processes that grew the metal, it grew it in 3, but all of those are just old cases with one more dose. In 6 that grew an oxide or a nitride, it grew no metal, but nothing else either. For 7 precursors, its temperatures of decomposition were a mean 219 K from the published ones (42% of the absolute temperature; +162 K with its sign), or 120 K (23%; +40 K) if their carbon can become graphite, against 85 K for guessing their median. Many of the published ones are only upper bounds, and one is disputed. On the old cases, which are no test of the changes, it grew the metal in 19 of the 24 that did (RPBE in 4, and rev-vdW-DF2 in 2 if every adsorbate crowds every other), and wrongly in 3 of the 11 that didn't. It was off by 78 K (16%; +58 K) in 18 lowest reported temperatures of growth, against 47 K for guessing, and by 267 K (50%; +255 K) in 8 of decomposition, or 126 K (24%; +37 K) with graphite, against 86 K. Temperatures outside 50 to 650 °C count as those ends, and without graphite 9 of the 15 precursors didn't decompose below 650 °C. Most of the processes that grew the metal burn the ligands of Ru, Rh or Ir, and none confirms the model's growth from a chloride, or of a silicide or an aluminide.", "Against the tabulated enthalpies of 26 whole reactions of 12 precursors (halides, carbonyls and RuO₄), for each molecule of precursor, the mean absolute error was 1.57 eV (47% of the mean size) in rev-vdW-DF2, 1.59 (47%) in r²SCAN+rVV10, 1.94 (57%) in optB88-vdW and 1.76 (52%) in RPBE. Every one was too far uphill in every method, so the methods' spread doesn't show this error. VASP repeated three of them in all but RPBE, and was a further 0.05 to 0.36 eV uphill (2% to 13% of the error). In rev-vdW-DF2, 93 differences between them of over 0.3 eV (5.1 on average) were 15% off, and 95% had the right sign. So rev-vdW-DF2 missed our pass mark (0.5 eV and 15%). For 3 that burn two precursors' ligands, the mean absolute error was 5.53 eV (8.9% of the mean size) in rev-vdW-DF2, 4.46 (7.1%) in r²SCAN+rVV10, 5.67 (9.1%) in optB88-vdW and 4.88 (7.8%) in RPBE. So rev-vdW-DF2 missed our pass mark (the same).", "Against 15 barriers of small molecules on Ru, Rh, Ir and NiAl, derived from measurements (three are those of functionals that match molecular beams, one of them RPBE), the mean absolute error was 0.41 eV (46% of the mean size) in rev-vdW-DF2, 0.50 (55%) in r²SCAN+rVV10, 0.35 (39%) in optB88-vdW and 0.16 (18%) in RPBE. On average rev-vdW-DF2 put the 7 from the gas 0.56 eV (77%) too low, the 5 splittings on the surface 0.29 eV (31%) too low and the 3 recombinations 0.28 eV (22%) too high. In rev-vdW-DF2, 29 differences between them of over 0.2 eV (0.87 on average) were 58% off, and 86% had the right sign. So rev-vdW-DF2 missed our pass mark (0.2 eV and 25%, with differences under 50% off and 85% right in sign). RPBE met it. Trends between faces are barely tested. No measured case had a halogen, a precursor or a large ligand, or was on Mo or a silicide.", "Against 9 binding energies of H, O and small molecules on Ru, Rh and Ir, derived from measurements, the mean absolute error was 0.33 eV (29% of the mean size) in rev-vdW-DF2, 0.49 (43%) in r²SCAN+rVV10, 0.33 (29%) in optB88-vdW and 0.29 (25%) in RPBE. In rev-vdW-DF2, all of them were too strong. RPBE's error is mostly that of NH₃ and two alkanes, which it binds too weakly or not at all. In rev-vdW-DF2, 7 differences between them of over 0.2 eV (0.61 on average) were 25% off, and 100% had the right sign. So rev-vdW-DF2 missed our pass mark (0.2 eV and 25%, with differences under 50% off and 85% right in sign). Trends between faces are barely tested. No measured case had a halogen, a precursor or a large ligand, or was on Mo or a compound."], "this_network": {"fragments": 80, "steps": {"with a saddle": 117, "with no saddle on their lowest proposed path": 2, "with an estimated top": 1, "dropped, since a fragment of theirs falls apart by itself": 1}, "layers": 18}, "how_steps_are_given": "Each functional's list is the reaction energy and the barrier (electronic, in eV), and log10 of the rate constant per second at 200, 300 and 400 °C. All are for the bare face, and count from reactants that lie apart, so crowding changes them. A rate is the constant times each reactant's coverage, and a landing's is for one site at its dose's pressure. The bonds and the prefactor are rev-vdW-DF2's, and the prefactor goes with the electronic barrier at 300 °C. The lists of fastest steps rank only scissions, chosen transfers and desorption, and not additions or most other reverse steps, which may be faster.", "cycle": {"simulation": "rev-vdW-DF2's at 50 °C", "outcome": "unlimited growth, off the film's composition", "its last cycle's balance for each Ni atom, to two figures, without traces but with side reactions, which an endless supply of gas can make huge": "Ni(Me-amd)2(g) + 5.3 SiH2Cl2(g) → NiSi(s) + 2 CH3NC(CH3)NCH2(g) + 2 SiHCl3(g) + 2.3 SiCl2(g) + 5.3 H2(g)", "doubt": "For its gases to leave at 50 °C, the model's crowding has to weaken their binding: SiCl2's by at least 1.5 eV and CH3NC(CH3)NCH2's by at least 1.4 eV. On a real face they may stay, or react in another way.", "route": "One closed route along that cycle's net flows, for one unit of NiSi. Others run beside it, so its net reaction needn't be the balance.", "net": {"reaction": "Ni(Me-amd)2(g) + 3 SiH2Cl2(g) → NiSi(s) + 2 CH3NC(CH3)NCH2(g) + 2 SiHCl3(g) + 3 H2(g)", "electronic energy, and free energy at 200, 300 and 400 °C with each gas at 1 bar, in eV": {"rev-vdW-DF2": [0.56, -1.56, -1.92, -2.29], "r²SCAN+rVV10": [0.91, -1.21, -1.57, -1.94], "optB88-vdW": [0.75, -1.37, -1.73, -2.1], "RPBE": [0.53, -1.6, -1.96, -2.32]}, "agreement": "The functionals agree on the sign at 300 °C, where they differ by up to 0.39 eV, or 22% of its mean size.", "by_other_methods": {"about": "Enthalpy at 298 K, partly from measurement. The gases and the solid's free atoms are in each method, in Gaussians, with rev-vdW-DF2's vibrations. The atoms condense by their elements' measured enthalpies of sublimation (CRC Handbook, 2000), and a compound forms from its elements in rev-vdW-DF2. It has no spin–orbit coupling, whose lowering of a heavy atom would put deposition further downhill. No rate or simulation uses it. Against the tabulated enthalpies of 12 reductions of gaseous halides and oxides by H₂, the mean absolute error was 0.46 eV (20% of the mean size) in ωB97M-V, 0.55 (23%) in ωB97M(2) and 0.35 (15%) in CCSD(T). So ωB97M-V missed our pass mark (0.5 eV and 15%). On the 26 reactions by which the slabs' methods were checked, the mean absolute error was 0.72 eV (21% of the mean size) in ωB97M-V, 0.85 (25%) in ωB97M(2) and 0.32 (9.4%) in CCSD(T). On the 3 that burn ligands, the mean absolute error was 1.68 eV (2.7% of the mean size) in ωB97M-V, 1.68 (2.7%) in ωB97M(2) and 0.32 (2.1%) in CCSD(T) (on the 1 that gave a value). No scored case had Rh or Ir. The double hybrid ωB97M(2) can break down on Ni and Co complexes: it gives 4.0 eV for Ni(CO)4 → Ni + 4 CO, over twice CCSD(T)'s 1.9. No scored case had Co.", "enthalpy_at_25_°C_eV": {"CCSD(T)": 0.47, "ωB97M-V": 0.11, "ωB97M(2)": 1.01}}}, "doses": [{"dose": "Ni(Me-amd)2", "sum": "Ni(Me-amd)2(g) → Ni(s) + 2 CH3NC(CH3)NCH2(g) + H2(g)", "steps": [{"step": "Ni(Me-amd)2(g) → Ni(Me-amd)2*", "rev-vdW-DF2": [-4.35, 0.0, 3.7, 3.7, 3.7], "r²SCAN+rVV10": [-4.62, 0.0, 3.7, 3.7, 3.7], "optB88-vdW": [-4.39, 0.0, 3.7, 3.7, 3.7], "RPBE": [-1.92, 0.0, 3.7, 3.7, 3.7]}, {"step": "Ni(Me-amd)2* → Ni(Me-amd)* + Me-amd*", "note": "Its lowest proposed path had no saddle. Any further barrier is the height of a pose on that path over the lowest one.", "rev-vdW-DF2": [-0.32, 0.0, 13.0, 13.1, 13.0], "r²SCAN+rVV10": [-0.47, 0.0, 13.0, 13.1, 13.1], "optB88-vdW": [-0.27, 0.0, 13.0, 13.1, 13.1], "RPBE": [-0.55, 0.0, 13.0, 13.1, 13.1], "log10_prefactor": 13.1}, {"step": "Ni(Me-amd)* → Ni* + Me-amd*", "rev-vdW-DF2": [0.11, 0.4, 8.8, 9.5, 10.0], "r²SCAN+rVV10": [0.2, 0.48, 7.9, 8.8, 9.4], "optB88-vdW": [0.05, 0.36, 9.2, 9.8, 10.3], "RPBE": [0.02, 0.26, 10.3, 10.7, 11.1], "bonds_at_the_saddle": "Ni–N 2.76 Å", "log10_prefactor": 13.0}, {"step": "Me-amd* → CH3NC(CH3)NCH2* + H*", "times": "2", "rev-vdW-DF2": [0.19, 0.84, 5.5, 6.8, 7.8], "r²SCAN+rVV10": [0.16, 0.83, 5.7, 7.0, 7.9], "optB88-vdW": [0.27, 0.96, 4.3, 5.8, 6.9], "RPBE": [0.27, 0.94, 4.5, 6.0, 7.1], "bonds_at_the_saddle": "C–H 1.55 Å", "log10_prefactor": 14.2}, {"step": "CH3NC(CH3)NCH2* → CH3NC(CH3)NCH2(g)", "times": "2", "rev-vdW-DF2": [2.77, 2.77, -9.8, -4.9, -1.4], "r²SCAN+rVV10": [3.11, 3.11, -13.5, -7.9, -4.0], "optB88-vdW": [2.75, 2.75, -9.6, -4.7, -1.3], "RPBE": [1.47, 1.47, 4.0, 6.5, 8.3], "log10_prefactor": 19.4}, {"step": "2 H* → H2*", "rev-vdW-DF2": [-0.04, 0.4, 9.3, 10.1, 10.7], "r²SCAN+rVV10": [-0.05, 0.37, 9.7, 10.4, 10.9], "optB88-vdW": [-0.09, 0.4, 9.4, 10.2, 10.7], "RPBE": [-0.01, 0.47, 8.7, 9.6, 10.2], "bonds_at_the_saddle": "H–H 1.59 Å", "log10_prefactor": 13.7}, {"step": "H2* → H2(g)", "rev-vdW-DF2": [0.58, 0.58, 9.0, 9.9, 10.6], "r²SCAN+rVV10": [0.73, 0.73, 7.4, 8.6, 9.5], "optB88-vdW": [0.52, 0.52, 9.7, 10.5, 11.1], "RPBE": [0.37, 0.37, 11.2, 11.7, 12.1], "log10_prefactor": 15.0}, {"step": "Ni* → Ni(s)", "reaction_energy_eV": {"rev-vdW-DF2": -0.06, "r²SCAN+rVV10": -0.2, "optB88-vdW": -0.02, "RPBE": 0.08}}]}, {"dose": "SiH2Cl2", "sum": "Ni(s) + 3 SiH2Cl2(g) → NiSi(s) + 2 SiHCl3(g) + 2 H2(g)", "steps": [{"step": "SiH2Cl2(g) → SiH2Cl2*", "times": "3", "rev-vdW-DF2": [-1.85, 0.0, 4.9, 4.9, 4.8], "r²SCAN+rVV10": [-2.15, 0.0, 4.9, 4.9, 4.8], "optB88-vdW": [-1.72, 0.0, 4.9, 4.9, 4.8], "RPBE": [-1.02, 0.0, 4.9, 4.9, 4.8]}, {"step": "SiH2Cl2* → SiHCl2* + H*, with no saddle by assumption", "times": "3", "note": "Many starts of SiH2Cl2* fell apart as they relaxed on the learned potential PET-MAD, so the simulation lets it split and rejoin with no saddle, beside any path that has one. DFT didn't test that.", "reaction_energy_eV": {"rev-vdW-DF2": -0.21, "r²SCAN+rVV10": -0.29, "optB88-vdW": -0.08, "RPBE": -0.07}}, {"step": "SiHCl2* → SiCl2* + H*", "times": "3", "rev-vdW-DF2": [0.21, 0.25, 11.1, 11.5, 11.8], "r²SCAN+rVV10": [0.3, 0.3, 10.5, 11.1, 11.4], "optB88-vdW": [0.22, 0.27, 10.9, 11.3, 11.7], "RPBE": [0.19, 0.25, 11.1, 11.5, 11.9], "bonds_at_the_saddle": "Si–H 2.29 Å", "log10_prefactor": 13.7}, {"step": "SiCl2* → SiCl* + Cl*", "rev-vdW-DF2": [-0.13, 0.1, 11.6, 11.8, 11.9], "r²SCAN+rVV10": [-0.01, 0.17, 10.9, 11.2, 11.4], "optB88-vdW": [-0.16, 0.09, 11.8, 11.9, 12.0], "RPBE": [-0.35, 0.09, 11.7, 11.9, 12.0], "bonds_at_the_saddle": "Si–Cl 2.75 Å", "log10_prefactor": 12.7}, {"step": "SiCl* → Cl* + Si*", "rev-vdW-DF2": [-0.21, 0.32, 8.9, 9.5, 9.9], "r²SCAN+rVV10": [-0.26, 0.32, 9.0, 9.6, 10.0], "optB88-vdW": [-0.17, 0.35, 8.6, 9.2, 9.7], "RPBE": [0.03, 0.52, 6.8, 7.8, 8.4], "bonds_at_the_saddle": "Si–Cl 2.28 Å", "log10_prefactor": 12.3}, {"step": "SiCl2* + Cl* → SiCl3*", "times": "2", "rev-vdW-DF2": [0.22, 0.44, 7.8, 8.7, 9.2], "r²SCAN+rVV10": [0.31, 0.43, 7.9, 8.7, 9.3], "optB88-vdW": [0.08, 0.44, 7.7, 8.6, 9.2], "RPBE": [0.03, 0.42, 8.0, 8.8, 9.3], "bonds_at_the_saddle": "Si–Cl 2.92 Å", "log10_prefactor": 12.5}, {"step": "SiCl3* + H* → SiHCl3*, with no saddle by assumption", "times": "2", "note": "Many starts of SiHCl3* fell apart as they relaxed on the learned potential PET-MAD, so the simulation lets it split and rejoin with no saddle, beside any path that has one. DFT didn't test that.", "reaction_energy_eV": {"rev-vdW-DF2": 0.25, "r²SCAN+rVV10": 0.22, "optB88-vdW": 0.24, "RPBE": 0.23}}, {"step": "SiHCl3* → SiHCl3(g)", "times": "2", "rev-vdW-DF2": [1.57, 1.57, 0.3, 3.1, 5.0], "r²SCAN+rVV10": [1.81, 1.81, -2.3, 1.0, 3.2], "optB88-vdW": [1.52, 1.52, 0.9, 3.6, 5.4], "RPBE": [0.62, 0.62, 10.4, 11.4, 12.1], "log10_prefactor": 16.9}, {"step": "2 H* → H2*", "times": "2", "values": "as above"}, {"step": "H2* → H2(g)", "times": "2", "values": "as above"}, {"step": "1/2 Ni(s) + Si* → 1/2 NiSi2(s)", "times": "2", "reaction_energy_eV": {"rev-vdW-DF2": -0.05, "r²SCAN+rVV10": -0.16, "optB88-vdW": -0.03, "RPBE": 0.04}}, {"step": "NiSi2(s) → NiSi(s) + Si*", "reaction_energy_eV": {"rev-vdW-DF2": -0.44, "r²SCAN+rVV10": -0.28, "optB88-vdW": -0.45, "RPBE": -0.49}}]}]}, "competing_reactions": {"fastest_steps_of_each_reactant_and_ligand": {"Ni(Me-amd)2*": [{"step": "Ni(Me-amd)2* → Ni(Me-amd)* + Me-amd*", "values": "as above"}, {"step": "Ni(Me-amd)2* → Ni(CH3NC(CH3)NCH2)(Me-amd)* + H*", "rev-vdW-DF2": [0.15, 0.77, 5.9, 7.1, 7.9], "r²SCAN+rVV10": [-0.01, 0.77, 5.9, 7.1, 8.0], "optB88-vdW": [0.25, 0.86, 4.9, 6.3, 7.3], "RPBE": [0.19, 0.98, 3.6, 5.2, 6.3], "bonds_at_the_saddle": "C–H 1.74 Å", "log10_prefactor": 13.9}, {"step": "Ni(Me-amd)2* + H* → Ni(Me-amd)* + HMe-amd*", "note": "Its top is the highest of several saddles.", "rev-vdW-DF2": [-0.4, 0.89, 4.0, 5.6, 6.8], "r²SCAN+rVV10": [-0.53, 0.89, 4.0, 5.6, 6.8], "optB88-vdW": [-0.36, 0.88, 4.1, 5.7, 6.8], "RPBE": [-0.63, 0.76, 5.4, 6.7, 7.7], "bonds_at_the_saddle": "Ni–N 1.96 Å, N–H 1.43 Å", "log10_prefactor": 13.5}, {"step": "Ni(Me-amd)2* → Ni(Me-amd)2(g)", "rev-vdW-DF2": [4.35, 4.35, -24.0, -16.1, -10.6], "r²SCAN+rVV10": [4.62, 4.62, -26.9, -18.5, -12.6], "optB88-vdW": [4.39, 4.39, -24.4, -16.4, -10.8], "RPBE": [1.92, 1.92, 2.0, 5.3, 7.7], "log10_prefactor": 22.2}], "SiH2Cl2*": [{"step": "SiH2Cl2* → SiHCl2* + H*", "rev-vdW-DF2": [-0.21, 0.05, 12.6, 12.6, 12.7], "r²SCAN+rVV10": [-0.29, 0.08, 12.3, 12.4, 12.5], "optB88-vdW": [-0.08, 0.08, 12.3, 12.4, 12.5], "RPBE": [-0.07, 0.08, 12.3, 12.4, 12.5], "bonds_at_the_saddle": "Si–H 2.07 Å", "log10_prefactor": 13.1}, {"step": "SiH2Cl2* → SiH2Cl* + Cl*", "rev-vdW-DF2": [-0.55, 0.57, 6.9, 7.9, 8.6], "r²SCAN+rVV10": [-0.66, 0.66, 5.9, 7.1, 8.0], "optB88-vdW": [-0.45, 0.6, 6.6, 7.6, 8.4], "RPBE": [-0.37, 0.69, 5.6, 6.8, 7.7], "bonds_at_the_saddle": "Cl–Si 2.90 Å", "log10_prefactor": 12.9}, {"step": "SiH2Cl2* → SiH2Cl2(g)", "rev-vdW-DF2": [1.85, 1.85, -2.7, 0.7, 3.0], "r²SCAN+rVV10": [2.15, 2.15, -5.9, -2.0, 0.7], "optB88-vdW": [1.72, 1.72, -1.4, 1.7, 3.9], "RPBE": [1.02, 1.02, 6.1, 7.9, 9.2], "log10_prefactor": 16.9}], "Me-amd*": [{"step": "Me-amd* → CH3NC(CH3)NCH2* + H*", "values": "as above"}]}, "the_precursor_alone": {"about": "One dose and purge of the precursor on the clean face at 400 °C, in rev-vdW-DF2's simulation.", "gases_given_off_less_taken_up_per_nm2": {"H2(g)": 240000, "CH3NC(CH3)NCH2(g)": 210000, "Ni(Me-amd)2(g)": -130000, "HCN(g)": 110000, "C2H2(g)": 53000, "C2H4(g)": 2600, "HMe-amd(g)": 32}, "left_on_each_nm2": {"C2*": 3.9, "Ni*": 3.9}, "one_of_its_routes": "Ni(Me-amd)2(g) → Ni(s) + 2 CH3NC(CH3)NCH2(g) + H2(g)", "steps": [{"step": "Ni(Me-amd)2(g) → Ni(Me-amd)2*", "values": "as above"}, {"step": "Ni(Me-amd)2* → Ni(Me-amd)* + Me-amd*", "values": "as above"}, {"step": "Ni(Me-amd)* → Ni* + Me-amd*", "values": "as above"}, {"step": "Me-amd* → CH3NC(CH3)NCH2* + H*", "times": "2", "values": "as above"}, {"step": "CH3NC(CH3)NCH2* → CH3NC(CH3)NCH2(g)", "times": "2", "values": "as above"}, {"step": "2 H* → H2*", "values": "as above"}, {"step": "H2* → H2(g)", "values": "as above"}, {"step": "Ni* → Ni(s)", "values": "as above"}]}, "by_thermodynamics": {"about": "Each reactant's most favourable overall reaction by itself or with the film, whatever its rate, among the calculated solids and this network's gases, by rev-vdW-DF2's free energy at 300 °C.", "Ni(Me-amd)2": {"reaction": "15 Ni2Si(s) + Ni(Me-amd)2(g) → Ni31Si12(s) + Si3N4(s) + 7/2 C(s) + 9/2 CH4(g)", "electronic energy, and free energy at 200, 300 and 400 °C with each gas at 1 bar, in eV": {"rev-vdW-DF2": [-8.43, -10.27, -10.58, -10.87], "r²SCAN+rVV10": [-9.16, -11.0, -11.3, -11.6], "optB88-vdW": [-9.36, -11.19, -11.5, -11.8], "RPBE": [-7.14, -8.97, -9.28, -9.58]}, "agreement": "The functionals agree on the sign at 300 °C, where they differ by up to 2.22 eV, or 21% of its mean size."}, "SiH2Cl2": {"reaction": "1/2 Ni2Si(s) + SiH2Cl2(g) → NiSi(s) + 1/2 SiCl4(g) + H2(g)", "electronic energy, and free energy at 200, 300 and 400 °C with each gas at 1 bar, in eV": {"rev-vdW-DF2": [-0.29, -0.46, -0.48, -0.51], "r²SCAN+rVV10": [-0.25, -0.42, -0.45, -0.48], "optB88-vdW": [-0.22, -0.4, -0.42, -0.45], "RPBE": [-0.11, -0.28, -0.31, -0.34]}, "agreement": "The functionals agree on the sign at 300 °C, where they differ by up to 0.17 eV, or 41% of its mean size."}}, "decomposition_in_the_gas": {"method": "Single points in Gaussian bases in our DFT code, on PBE0-D3(BJ) structures, for the single steps that a search with the learned potential OrbMol-v2 found likeliest. Saddles have transition-state theory's rates, and bonds that break without one a ceiling, from rejoining at every collision. The rates are for 10 Pa of the vapour in 100 Pa of N2, and are forward ones alone, so less is lost where the products rejoin. Surfaces, chains and routes of several steps aren't counted, and can be far faster. Against 5 measured rates of silanes' and aluminium alkyls' eliminations at high pressure, the rates were off by a mean factor of 18.1 in ωB97M-V, 19.8 in PBE0-D3(BJ) and 86.0 in r²SCAN-D4. As free-energy barriers, in ωB97M-V, 8 differences between them of over 0.2 eV (0.68 on average) were 29% off, and 100% had the right sign. So ωB97M-V missed our pass mark (tenfold, with differences under 50% off and 85% right in sign). No transition metal's rate was checked, nor the slowing at low pressure. These rates aren't in the simulation.", "Ni(Me-amd)2": {"fastest_at_400_°C": "Ni(Me-amd)2 → NiH(Me-amd) + CH3NC(CH3)NCH2", "doubts": ["Some of these results are doubtful; see the notes after them."], "log10 of a ceiling on the calculated channels' forward rate per second at 200, 300 and 400 °C": {"ωB97M-V": [-7.4, -2.3, 1.3], "PBE0-D3(BJ)": [-8.8, -3.4, 0.4], "r²SCAN-D4": [-7.5, -3.5, -0.3], "ωB97M(2)": [-10.5, -4.7, -1.8], "CCSD(T)": [-9.3, -5.1, -1.8]}, "notes_on_the_results": {"doubts": ["The fastest channel, Ni(Me-amd)2 → NiH(Me-amd) + CH3NC(CH3)NCH2, needs a change of spin, so its real rate may be lower by many powers of ten.", "ωB97M-V's energy of Ni(Me-amd)2 → NiH(Me-amd) + CH3NC(CH3)NCH2 is 43 kJ/mol below CCSD(T)'s 326 (both electronic), so the main value is unsure.", "The energy of Ni(Me-amd)2 → NiH(Me-amd) + CH3NC(CH3)NCH2 by ωB97M(2) lies 43 kJ/mol outside the other functionals' 283 to 305 (all electronic). Either side may be wrong."]}}, "SiH2Cl2": {"fastest_at_400_°C": "SiH2Cl2 → SiHCl + HCl", "log10 of the calculated channels' forward rate per second at 200, 300 and 400 °C": {"ωB97M-V": [-18.9, -13.3, -9.4], "PBE0-D3(BJ)": [-17.4, -12.1, -8.4], "r²SCAN-D4": [-18.2, -12.7, -8.9], "ωB97M(2)": [-19.7, -14.0, -10.0], "CCSD(T)": [-19.3, -13.6, -9.7]}}}}, "simulated_growth": {"about": "Simulated every 25 °C. Growth is the metal's atoms a nm² in the last cycle, and counts from 0.15. It's unlimited, as in chemical vapour deposition, if it's over 30 or if a dose of the precursor by itself still deposits over a quarter as much after 200 to 1,900 s of it, on the shared steps, which lack any traps or routes that this cycle's add. That deposit may then still be changing, by tenfold or more. What one reactant deposits otherwise is named at about that share, and etching is a net loss of the metal. Such rates assume an endless supply of gas. Self-limited growth needn't be saturated, since the cycle may clear the residues that stop a reactant by itself. A window is where growth is self-limited, the metal's share of the deposit is within 9 at.% of the film's, the precursor doesn't go on depositing with its residues, and no foreign solid is named. One is named only if it's favoured at the end of every dose (in unlimited growth, of the precursor's), among the elements and the incomplete set of compounds, nearly all binary, that were calculated. The face also has to hold over one atom a nm² of each of its foreign elements, even if only in whole ligands, so a solid may be favoured within a window too. Of several, the one that gains most for each of its atoms is named, though another may be more stable. Where the cycles swing, and no solid passes that test in all of them, one that passes it in over half of them is named. All four functionals put every checked deposition from a halide, a carbonyl or RuO4 too far uphill, by about half of its enthalpy's mean size, so a lack of growth, or etching, may be false even where they agree.", "doubt": "Any metal from the precursor by itself grows at this compound face's rates, though it would soon cover the face, so such growth may be false. As the precursor lands, a ligand already lets go of much of its hold on the metal, so its binding includes that, and its first barriers aren't those of the whole molecule. Whether a search finds such a form is partly chance, and can make similar precursors' binding differ by over 2 eV. The precursor's carbon has no sink in the model's main runs, so any that stays shuts the face, and limits the growth by assumption. A lack of deposition by the precursor alone, or a window's upper end, is therefore no sign that it's stable. In the other limit, if its carbon can also become graphite with no barrier, which may be too easy, the precursor alone first goes on depositing at 50 °C in rev-vdW-DF2. Only bare C atoms and chains become graphite, so any other fragments can jam the face, and delay that by over 100 K. At 125 °C in rev-vdW-DF2 the cycles don't settle, but swing, and their mean is given. Such swings need the model's uniform layer, and may not be real. In rev-vdW-DF2 at 125 to 150 °C a dose converts or removes nearly all of the main solid in the one layer within reach, so with a deeper reach it might go on.", "rev-vdW-DF2": {"outcomes": {"50 to 100 °C": "unlimited growth, off the film's composition", "125 to 150 °C": "unlimited growth, off the film's composition, with solid Si3N4 favoured; a dose converts or removes nearly all of the main solid within reach, so the amounts may depend on that assumed depth", "175 °C": "unlimited growth, off the film's composition, with solid Si3N4 favoured", "200 to 650 °C": "unlimited growth, off the film's composition, with solid C favoured"}, "°C": [100, 150, 200, 250, 300, 350, 400], "Ni in a cycle": [600, 38000, 160000, 150000, 140000, 140000, 130000], "Si in a cycle": [610, 38000, 160000, 160000, 150000, 150000, 150000], "Ni from the precursor alone, with no sink for its carbon": [930, 21000, 160000, 150000, 140000, 140000, 130000], "Ni from the precursor alone, if its residues can form solids, and its carbon graphite, with no barrier": [930, 38000, 160000, 150000, 140000, 140000, 130000], "where_the_layer_swings_from_cycle_to_cycle_so_that_the_last_ones'_mean_is_given": "125 °C", "C left in broken ligands by its first dose": [17, 12, 8.3, 8.5, 8.1, 7.8, 7.8]}, "r²SCAN+rVV10": {"outcomes": {"50 °C": "unlimited growth, off the film's composition", "75 °C": "unlimited growth", "100 to 125 °C": "unlimited growth, off the film's composition", "150 to 175 °C": "unlimited growth, off the film's composition, with solid Si3N4 favoured; a dose converts or removes nearly all of the main solid within reach, so the amounts may depend on that assumed depth", "200 °C": "unlimited growth, off the film's composition, with solid Si3N4 favoured", "225 to 650 °C": "unlimited growth, off the film's composition, with solid C favoured"}, "°C": [100, 150, 200, 250, 300, 350, 400], "Ni in a cycle": [38, 630, 15000, 86000, 130000, 130000, 130000], "Si in a cycle": [30, 1300, 31000, 170000, 260000, 260000, 270000], "Ni from the precursor alone, with no sink for its carbon": [56, 170, 15000, 86000, 130000, 130000, 130000], "Ni from the precursor alone, if its residues can form solids, and its carbon graphite, with no barrier": [56, 280, 15000, 86000, 130000, 130000, 130000], "still_changing_in_the_last_cycle": "100 °C", "C left in broken ligands by its first dose": [16, 12, 8.1, 8.1, 8.8, 8.9, 8.5]}, "optB88-vdW": {"outcomes": {"50 °C": "unlimited growth, off the film's composition; a dose converts or removes nearly all of the main solid within reach, so the amounts may depend on that assumed depth", "75 to 125 °C": "unlimited growth, off the film's composition", "150 °C": "unlimited growth, off the film's composition, with solid Si3N4 favoured", "175 to 650 °C": "unlimited growth, off the film's composition, with solid C favoured"}, "°C": [100, 150, 200, 250, 300, 350, 400], "Ni in a cycle": [500, 8400, 76000, 150000, 140000, 140000, 130000], "Si in a cycle": [500, 8400, 76000, 150000, 150000, 140000, 140000], "Ni from the precursor alone, with no sink for its carbon": [500, 8400, 76000, 150000, 140000, 140000, 130000], "Ni from the precursor alone, if its residues can form solids, and its carbon graphite, with no barrier": [500, 8400, 76000, 150000, 140000, 140000, 130000], "C left in broken ligands by its first dose": [18, 11, 5.0, 5.0, 4.6, 4.5, 4.6]}, "RPBE": {"outcomes": {"50 °C": "unlimited growth, off the film's composition", "75 to 225 °C": "unlimited growth", "250 to 275 °C": "unlimited growth, with solid C favoured", "300 °C": "unlimited growth", "325 to 350 °C": "unlimited growth, off the film's composition", "375 to 650 °C": "unlimited growth"}, "°C": [100, 150, 200, 250, 300, 350, 400], "Ni in a cycle": [1900, 28000, 160000, 150000, 140000, 140000, 120000], "Si in a cycle": [970, 14000, 80000, 77000, 73000, 41000, 69000], "Ni from the precursor alone, with no sink for its carbon": [1900, 28000, 160000, 150000, 140000, 140000, 130000], "Ni from the precursor alone, if its residues can form solids, and its carbon graphite, with no barrier": [1900, 28000, 160000, 150000, 140000, 140000, 130000], "C left in broken ligands by its first dose": [0.17, 0, 0, 0, 0, 0, 0]}, "rev-vdW-DF2, if every adsorbate crowds every other": {"50 to 75 °C": "no growth of Ni2Si", "100 to 125 °C": "unlimited growth", "150 to 200 °C": "unlimited growth, with solid Si3N4 favoured", "225 °C": "unlimited growth", "250 °C": "unlimited growth, off the film's composition", "275 to 650 °C": "unlimited growth, off the film's composition, with solid C favoured"}, "rev-vdW-DF2, if a metal atom can join or leave the film with one halogen, as at a kink": {"50 to 100 °C": "unlimited growth, off the film's composition", "125 to 150 °C": "unlimited growth, off the film's composition, with solid Si3N4 favoured; a dose converts or removes nearly all of the main solid within reach, so the amounts may depend on that assumed depth", "175 °C": "unlimited growth, off the film's composition, with solid Si3N4 favoured", "200 to 650 °C": "unlimited growth, off the film's composition, with solid C favoured"}}, "one_simulated_cycle": {"about": "Cycle 100 of rev-vdW-DF2's simulation at 50 °C, on each nm². Only the largest amounts are given.", "doses": [{"dose": "Ni(Me-amd)2", "gases_given_off_less_taken_up": {"CH3NC(CH3)NCH2(g)": 170, "Ni(Me-amd)2(g)": -85, "H2(g)": 82, "SiHCl3(g)": 1.9, "SiCl3N(C(CH3)(NCH3))(CH3)(g)": 0.57, "SiH2Cl2(g)": 0.061, "HMe-amd(g)": 0.018}, "left_after_its_purge": {"CH3NC(CH3)NCH2*": 4.0, "SiN(C(CH3)(NCH3))(CH3)*": 2.9, "Ni*": 2.0, "SiClN(C(CH3)(NCH3))(CH3)*": 0.058}, "change_in_solids": {"Ni(s)": 70, "Ni2Si(s)": 9.6, "NiSi(s)": -7.5, "Ni3Si(s)": 0.1, "NiSi2(s)": -0.03}}, {"dose": "SiH2Cl2", "gases_given_off_less_taken_up": {"SiH2Cl2(g)": -450, "H2(g)": 370, "SiCl2(g)": 200, "SiHCl3(g)": 170, "CH3NC(CH3)NCH2(g)": 2.9, "SiCl3N(C(CH3)(NCH3))(CH3)(g)": 0.048}, "left_after_its_purge": {"SiCl*": 7.5, "CH3NC(CH3)NCH2*": 4.0, "Si*": 0.39}, "change_in_solids": {"NiSi(s)": 92, "Ni(s)": -70, "Ni2Si(s)": -9.6, "NiSi2(s)": 0.38, "Ni3Si(s)": -0.1}}]}, "simulated_window_up_to_400_°C": {"rev-vdW-DF2": "none", "r²SCAN+rVV10": "none", "optB88-vdW": "none", "RPBE": "none", "agreement": "No functional has one.", "rev-vdW-DF2, if every adsorbate crowds every other": "none", "rev-vdW-DF2, if a metal atom can join or leave the film with one halogen, as at a kink": "none"}}